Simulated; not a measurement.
{"step": "SiH2F2* → SiHF2* + H*", "face": "C49-TiSi₂(021)", "about": "Part of a network of reactions for the thermal atomic layer deposition of TiSi2 on itself. The slab was cut from the crystal at rev-vdW-DF2's lattice (a = 3.537, b = 13.585, c = 3.572 Å), and is 8.6 Å thick, with its lowest 56% of atoms held and Si outermost. In rev-vdW-DF2 it had the lowest surface energy, by only 0.1%, of 34 endings of 9 low-index faces that aren't polar, each in its smallest cell, at chemical potentials midway between those of the film's equilibria with its two neighbouring solids. In rev-vdW-DF2's tests of this slab with Cl, CO and an adatom, a finer k-mesh than the energies' moved an energy of adsorption by up to 0.010 eV (0.7%), a wider cell (where the site was the same) by 0.01 eV (0.8%), and more held layers by 0.04 eV (3.3%), where the percentages are of those energies' mean size. By rev-vdW-DF2's static energies this ending would take up more Si even at the film's Si-poor limit, so a lone fragment here binds to a face that would probably be partly covered. The solid TiSi2 of a cycle's reactions is the usual form, against which this one's static energy is -0.015 eV an atom in rev-vdW-DF2. The film is taken to be this form of the crystal, though it may grow in another, or be amorphous.", "method": "Plane-wave PAW DFT in our DFT code. rev-vdW-DF2 made the structures and vibrations, from starts that learned potentials proposed, and r²SCAN+rVV10, optB88-vdW and RPBE are single points on those structures. optB88-vdW is close kin to rev-vdW-DF2, so their agreement shows little, and RPBE has no dispersion, so it binds large fragments too weakly. A star marks what is adsorbed. Each fragment is alone in its cell on a clean face, where a film that grows is crowded and rough. Energies are electronic, with no zero-point energy unless they say so. The slab is Ti30Si60, with its lowest 50 atoms held, in a cell of 1.36 nm² by 25 Å, with a dipole correction. Its k-mesh is 2×2 shifted for structures and 3×3 for energies, which are extrapolated from a Gaussian smearing of 0.2 eV. Each energy had a search for lower electronic states. rev-vdW-DF2's also tested for a magnet, and the other methods have spin only where it found one. Wavenumbers are with the slab held still, so by the reduced mass the stretch of a bond to one of its atoms is too low, by up to about half where that atom is much the lighter. Reactants and products are each at their lowest found, and apart, from runs that aren't among those timed here. For a metal complex that any cycle doses, a whole silane, H2, O2, O3 and N2O, that is only among the forms in which it lands from the gas. Free molecules and solids were relaxed in rev-vdW-DF2 too, in cells and meshes of their own, and each method has one cutoff for them and the slab. Atoms count as bonded within 1.22 times the sum of their covalent radii plus 0.1 Å, and hollows of different stacking aren't told apart.", "search": "The learned potential PET-MAD began 18 scans and 40 guesses with the bonds half made, and refined the lowest, which it also tried at 24 other places. Another learned potential climbed from 32 copies of the lowest tops. DFT tried 5 of the lowest paths, and a lower one may exist. Moves between sites and conformers are taken to be faster than the step. One calculator jumped between all these structures, which is the likely cause of any warning on its trajectory's energy.", "known_errors": ["Against 15 barriers of small molecules on Ru, Rh, Ir and NiAl, derived from measurements (three are those of functionals that match molecular beams, one of them RPBE), the mean absolute error was 0.41 eV (46% of the mean size) in rev-vdW-DF2, 0.50 (55%) in r²SCAN+rVV10, 0.35 (39%) in optB88-vdW and 0.16 (18%) in RPBE. On average rev-vdW-DF2 put the 7 from the gas 0.56 eV (77%) too low, the 5 splittings on the surface 0.29 eV (31%) too low and the 3 recombinations 0.28 eV (22%) too high. In rev-vdW-DF2, 29 differences between them of over 0.2 eV (0.87 on average) were 58% off, and 86% had the right sign. So rev-vdW-DF2 missed our pass mark (0.2 eV and 25%, with differences under 50% off and 85% right in sign). RPBE met it. Trends between faces are barely tested. No measured case had a halogen, a precursor or a large ligand, or was on Mo or a silicide.", "A random 162 steps were searched again on PET-MAD alone, about three times as hard and from another seed. In rev-vdW-DF2 its top was over 0.1 eV lower (about 14% of a typical barrier) in 24, and that much higher in 11. Only 10 of the lower ones were converged saddles that lead to the products, and those were at most 0.5 eV lower.", "As a test of the program alone, VASP made r²SCAN+rVV10 single points on the same structures for 1099 steps of smaller fragments without spin. Its barriers differed from our DFT code's by a mean 0.004 eV (0.6% of their mean size), and by at most 0.03."], "outcome": "The top is a saddle that was converged on DFT's forces, with a negative curvature along its mode. DFT relaxations from its two sides gave the structures before and after it. Those could stop at 0.05 eV/Å, so either may be a shelf and no true minimum.", "top_above_the_reactants_eV": {"rev-vdW-DF2": 0.08, "r²SCAN+rVV10": 0.08, "optB88-vdW": 0.12, "RPBE": 0.16, "range": "0.08 eV, 73% of their mean size (0.04 eV without RPBE)"}, "top_above_the_free_molecule_eV": {"rev-vdW-DF2": -0.14, "r²SCAN+rVV10": -0.18, "optB88-vdW": -0.1, "RPBE": 0.49, "range": "0.67 eV, 295% of their mean size (0.08 eV without RPBE)", "signs": "differ, but only by RPBE's"}, "reaction_energy_eV": {"rev-vdW-DF2": -0.9, "r²SCAN+rVV10": -1.06, "optB88-vdW": -0.85, "RPBE": -0.79, "range": "0.27 eV, 30% of their mean size (0.21 eV without RPBE)", "signs": "agree"}, "rates": {"about": "By transition-state theory, at kT/h over the highest in free energy of the top and the two sides, with no tunnelling, diffusion or count of equivalent paths. Where two fragments meet, a constant is per site, and is to be multiplied by both coverages. The adsorbate's atoms vibrate harmonically on a rigid slab, with imaginary modes and those under 50 cm⁻¹ raised to that, which understates the entropy of what is loosely bound.", "°C": [200, 300, 400], "forward": {"rev-vdW-DF2_zero_point_change_to_the_top_eV": -0.08, "rev-vdW-DF2_prefactor_over_the_top_at_300_°C_per_s": "1.7e+12", "log10_rate_constant_per_s": {"rev-vdW-DF2": [12.2, 12.2, 12.3], "r²SCAN+rVV10": [12.2, 12.2, 12.2], "optB88-vdW": [11.7, 11.8, 11.9], "RPBE": [11.3, 11.5, 11.6], "range": [0.9, 0.7, 0.7], "range_without_RPBE": [0.5, 0.4, 0.4]}}, "backward": {"rev-vdW-DF2_zero_point_change_to_the_top_eV": -0.05, "rev-vdW-DF2_prefactor_over_the_top_at_300_°C_per_s": "1.1e+13", "log10_rate_constant_per_s": {"rev-vdW-DF2": [3.1, 4.8, 6.1], "r²SCAN+rVV10": [1.3, 3.4, 4.9], "optB88-vdW": [3.2, 4.9, 6.2], "RPBE": [3.4, 5.1, 6.3], "range": [2.1, 1.7, 1.4], "range_without_RPBE": [1.9, 1.5, 1.3]}}, "from_the_gas": {"about": "Of an ideal gas that is trapped at every collision, and then either leaves or takes this step, on 15 sites a nm².", "collisions_per_site_and_s_at_10_Pa": [9800.0, 8900.0, 8200.0], "log10_chance_per_collision": {"rev-vdW-DF2": [-1.9, -2.1, -2.2], "r²SCAN+rVV10": [-1.5, -1.8, -1.9], "optB88-vdW": [-2.4, -2.5, -2.5], "RPBE": [-8.6, -7.7, -6.9], "range": [7.1, 5.9, 5.0], "range_without_RPBE": [0.9, 0.7, 0.6]}}}, "in_rev-vdW-DF2": {"apart": {"SiH2F2*": "Si to 1 Ti; H to 1 Ti", "SiHF2*": "Si to 1 Si and 1 Ti; H to 1 Ti", "H*": "H to 1 Si"}, "along_the_path": {"before": {"eV_against_the_top_on_the_structures_mesh": -0.09, "parting_Si2–H4_Å": 1.55, "bonded": "Si to 1 Ti; H to 1 Ti"}, "top": {"eV_against_the_top_on_the_structures_mesh": 0.0, "parting_Si2–H4_Å": 2.03, "bonded": "Si to 1 Si and 1 Ti; H to 1 Si and 1 Ti"}, "after": {"eV_against_the_top_on_the_structures_mesh": -0.55, "parting_Si2–H4_Å": 3.49, "bonded": "Si to 1 Si; H to 1 Si and 1 Ti"}}, "at_the_top": {"bonds_to_the_slab_Å": {"Si2–Ti(s)": [2.73], "Si2–Si(s)": [2.8], "H4–Si(s)": [1.72], "H4–Ti(s)": [1.88]}, "own_bonds_Å": {"F1–Si2": 1.63, "Si2–H3": 1.49, "Si2–F5": 1.63}, "bader_charge_e": -0.74, "bader_charges_e": {"F1": -0.86, "Si2": 2.16, "H3": -0.65, "H4": -0.53, "F5": -0.86}, "work_function_eV": {"clean": 4.95, "with_it": 5.32}, "d_band_centre_of_the_bonded_atoms_when_clean_eV": 1.01, "largest_move_of_a_slab_atom_Å": 0.18, "wavenumbers_cm-1": "64i 48 72 90 137 196 315 369 741 753 794 802 932 1258 2116", "structure_Å": "F1 0.00 0.00 2.50; Si2 -0.88 -1.04 1.60; H3 -0.36 -2.38 1.99; H4 -1.26 0.62 0.49; F5 -2.34 -0.87 2.29; Ti(s) -0.69 -0.33 -1.03; Si(s) -2.36 -2.29 -0.42; Si(s) -0.76 2.20 0.03"}}, "notes": ["SiH2F2* is taken as it lands from the gas, with no full bond from its Si to the slab. A form with one may be much lower, and may be the one in which it lands on another face.", "In RPBE the reactant lies above the free molecule at this structure, so that method's rates here mean little."], "run_times": ["a search for a fragment's poses with the learned potential PET-MAD (95 atoms): 497 s on 16 vCPUs (AMD EPYC).", "a search for a step's saddles with the learned potential PET-MAD (95 atoms): 1,852 s on 16 vCPUs (Intel Xeon).", "rev-vdW-DF2 search for a saddle and its ends in our DFT code, with the learned potential PET-MAD choosing the steps, 2 runs (95 atoms): 258 to 1,354 s each on 16 vCPUs (AMD EPYC, Intel Xeon).", "rev-vdW-DF2 relaxation of a slab in our DFT code (90 atoms): 52 s on 16 vCPUs (Intel Xeon).", "rev-vdW-DF2 single point on a slab in our DFT code, with a search for lower electronic states, 3 runs (90 to 95 atoms): 31 to 350 s each on 16 vCPUs (AMD EPYC, Intel Xeon).", "r²SCAN+rVV10 single point on a slab in our DFT code, with a search for lower electronic states, 2 runs (90 to 95 atoms): 119 to 602 s each on 16 vCPUs (AMD EPYC, Intel Xeon).", "optB88-vdW single point on a slab in our DFT code, with a search for lower electronic states, 2 runs (90 to 95 atoms): 33 to 70 s each on 16 vCPUs (AMD EPYC).", "RPBE single point on a slab in our DFT code, with a search for lower electronic states, 2 runs (90 to 95 atoms): 44 to 89 s each on 16 vCPUs (AMD EPYC, Intel Xeon).", "searches for saddles and their ends with a learned potential, and not DFT (95 atoms): 24 s on one shared H100.", "rev-vdW-DF2 force constants of an adsorbate by finite differences in our DFT code (95 atoms): 746 s on 16 vCPUs (Intel Xeon)."]}